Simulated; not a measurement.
{"formula": "Cs3RbMg2Cl8", "space_group": "P-3m1", "property": "effective masses", "method": {"name": "r²SCAN+rVV10 without spin–orbit coupling or phonons, as the bare bands' conductivity masses, averaged over each edge's carriers at 300 K", "program": "The DFT code and BoltzTraP2 26.3.1", "known_error": "We have no test on bands as narrow as its holes', whose masses depend strongly on the functional, and whose real carriers often hop as small polarons, while in our tests the electrons' masses of 12 semiconductors were 8% off HSE06's."}, "notes": ["A carrier's mass is the harmonic mean over directions.", "The distance to the next band is the least at one k-point, among the states within 0.1 eV of the edge.", "A density-of-states mass gives the effective density of states at 300 K, and can lie under the conductivity mass where a band isn't parabolic.", "Spin–orbit coupling splits a degenerate valence top, and can make the holes' density-of-states mass lighter.", "Values are capped at 50 mₑ. A heavier mass is only rough, and the interpolation's noise can make it far too light.", "The remaining notes are on the crystal's structure and ground state.", "The gap of a halide in r²SCAN+rVV10 is typically 25 to 35% too narrow, by our tests."], "structure": {"cell": {"a": 7.562, "c": 9.811}, "sites": [["Cs", "1a", 0, 0, 0], ["Cs", "2d", "1/3", "2/3", 0.378], ["Rb", "1b", 0, 0, 0.5], ["Mg", "2d", "1/3", "2/3", 0.8123], ["Cl", "2d", "1/3", "2/3", 0.0448], ["Cl", "6i", 0.1732, 0.8268, 0.7084]], "relaxed_in": "r²SCAN+rVV10", "starting_structure": "a calculated one from the Alexandria database"}, "values": {"electron_mass_mₑ": 0.45, "electron_masses_by_direction_mₑ": {"in the ab plane": 0.44, "along c": 0.46}, "electron_density_of_states_mass_mₑ": 0.44, "effective_density_of_conduction_states_at_300_K_per_cm3": 7.3e+18, "conduction_bottom_at": "Γ", "distance_to_the_next_conduction_band_eV": 1.33, "hole_mass_mₑ": "over 50", "hole_masses_by_direction_mₑ": {"in the ab plane": "over 50", "along c": "over 50"}, "hole_density_of_states_mass_mₑ": 23, "effective_density_of_valence_states_at_300_K_per_cm3": 2.8e+21, "valence_top_at": "Γ", "distance_to_the_next_valence_band_eV": 0.0}, "ground_state": {"method": "r²SCAN+rVV10", "program": "dft", "energy_above_hull_meV_per_atom": 77, "magnetic_order": "none"}, "notes_on_the_results": {"notes": ["Holes, whose edge lies at Γ: 51 mₑ in the ab plane and 77 along c, with a harmonic mean of 57. Their density-of-states mass, with all bands and valleys, is 23.4 mₑ. Two bands meet at the edge, to within 5 meV."]}, "run_times": {"this_property": ["r²SCAN+rVV10 single point with band energies, 5 runs (14 atoms, 18 k-points): from 10 s (bands at 24 k-points) to 37 s (bands at 320 k-points) on 16 vCPUs, summing to 99 s.", "BoltzTraP2, band interpolation and Boltzmann transport (14 atoms, 12 bands, 150 irreducible k-points): 6 s on 4 vCPUs (AMD EPYC).", "Together these used 27 vCPU-minutes."]}}